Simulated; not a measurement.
{"formula": "NiCoFeO4", "space_group": "Imma", "property": "infrared spectrum", "method": {"name": "r²SCAN+U (U = 2.4 eV on Ni, 2.3 eV on Co and 2.5 eV on Fe), from the harmonic vibrations at Γ and the Born charges, with those charges from Berry phases, and with the electronic permittivity in HSE06", "program": "dft", "known_error": "In our tests of r²SCAN on 200 measured infrared and Raman lines of 41 crystals, half of the frequencies were within 1.6% and nine in ten within 7%, soft ones worst, but no intensity was compared with a measurement; none of those tests was on a magnet."}, "notes": ["In our tests HSE06's electronic permittivity was 5% below the measured one in MnO, and 7 to 25% below PBEsol+U's in four oxides.", "By symmetry, the optical modes are 5Ag + 2B1g + 4B2g + 4B3g, seen in Raman spectra alone; 8B1u + 6B2u + 6B3u, seen in infrared spectra alone; and 4Au, seen in neither.", "Only a few kinds of bond are examined in naming a mode's motion, so it may also stretch others.", "The magnetic order has less symmetry than the atoms, and the modes are averaged over its domains, so any splitting that it causes is left out.", "The lines are at their harmonic, transverse frequencies. Stability away from Γ wasn't calculated. Intensities are areas, averaged over directions and for a mole of the formula as it's written. A relative one has the largest as 100, and is null where symmetry forbids the line. Brackets give the direction of the field that is absorbed. Only the main shares of the kinetic energy are given.", "The remaining notes are on the crystal's structure and ground state.", "In our tests on oxides, the gap in r²SCAN with a U missed measured ones by 0.5 eV on average, and was about as often too wide as too narrow.", "r²SCAN+U can choose the wrong magnetic order, or give one to a crystal that really has none."], "caution": "Some of these results are doubtful; see the notes after them.", "values": {"infrared_active_lines": 20, "strongest_line_cm-1": 573, "its_intensity_km_per_mol": 831, "total_intensity_km_per_mol": 4269, "highest_polar_longitudinal_frequency_cm-1": 742, "lines": [{"frequency_cm-1": 183, "symmetry": "B2u (∥ b)", "relative_intensity": 0, "raman_active": false, "kinetic_energy": "Ni 73%"}, {"frequency_cm-1": 197, "symmetry": "Au", "relative_intensity": null, "raman_active": false, "kinetic_energy": "Ni 68%, Co 17%, O 15%"}, {"frequency_cm-1": 202, "symmetry": "B2u (∥ b)", "relative_intensity": 3, "raman_active": false, "kinetic_energy": "Ni 49%, Fe 38%"}, {"frequency_cm-1": 211, "symmetry": "B3g", "relative_intensity": null, "raman_active": true, "kinetic_energy": "Fe 83%, O 17%"}, {"frequency_cm-1": 212, "symmetry": "B2g", "relative_intensity": null, "raman_active": true, "kinetic_energy": "Fe 79%, O 21%"}, {"frequency_cm-1": 214, "symmetry": "B3u (∥ a)", "relative_intensity": 0, "raman_active": false, "kinetic_energy": "Co 44%, Ni 25%, O 20%"}, {"frequency_cm-1": 216, "symmetry": "Ag", "relative_intensity": null, "raman_active": true, "kinetic_energy": "Fe 80%, O 20%"}, {"frequency_cm-1": 216, "symmetry": "B1u (∥ c)", "relative_intensity": 3, "raman_active": false, "kinetic_energy": "Fe 39%, Ni 31%"}, {"frequency_cm-1": 226, "symmetry": "B3u (∥ a)", "relative_intensity": 4, "raman_active": false, "kinetic_energy": "Co 42%, Fe 28%, O 20%"}, {"frequency_cm-1": 265, "symmetry": "B1u (∥ c)", "relative_intensity": 1, "raman_active": false, "kinetic_energy": "Ni 77%, Co 15%"}, {"frequency_cm-1": 304, "symmetry": "Au", "relative_intensity": null, "raman_active": false, "kinetic_energy": "Co 67%, Ni 25%"}, {"frequency_cm-1": 344, "symmetry": "B2u (∥ b)", "relative_intensity": 22, "raman_active": false, "kinetic_energy": "Co 31%, Ni 30%, Fe 30%"}, {"frequency_cm-1": 346, "symmetry": "B3g", "relative_intensity": null, "raman_active": true, "kinetic_energy": "O 100%"}, {"frequency_cm-1": 352, "symmetry": "B1g", "relative_intensity": null, "raman_active": true, "kinetic_energy": "O 100%"}, {"frequency_cm-1": 367, "symmetry": "B3u (∥ a)", "relative_intensity": 2, "raman_active": false, "kinetic_energy": "Ni 38%, Co 26%, Fe 25%"}, {"frequency_cm-1": 373, "symmetry": "B1u (∥ c)", "relative_intensity": 13, "raman_active": false, "kinetic_energy": "Ni 52%, Co 24%, Fe 18%"}, {"frequency_cm-1": 393, "symmetry": "Ag", "relative_intensity": null, "raman_active": true, "kinetic_energy": "O 97%"}, {"frequency_cm-1": 394, "symmetry": "B2g", "relative_intensity": null, "raman_active": true, "kinetic_energy": "O 100%", "motion": "stretches Co–O"}, {"frequency_cm-1": 400, "symmetry": "B1g", "relative_intensity": null, "raman_active": true, "kinetic_energy": "O 100%", "motion": "stretches Co–O"}, {"frequency_cm-1": 408, "symmetry": "B1u (∥ c)", "relative_intensity": 3, "raman_active": false, "kinetic_energy": "Co 77%"}, {"frequency_cm-1": 442, "symmetry": "B2u (∥ b)", "relative_intensity": 14, "raman_active": false, "kinetic_energy": "O 84%, Ni 16%"}, {"frequency_cm-1": 457, "symmetry": "Au", "relative_intensity": null, "raman_active": false, "kinetic_energy": "O 81%, Co 15%", "motion": "stretches Co–O"}, {"frequency_cm-1": 475, "symmetry": "B2u (∥ b)", "relative_intensity": 21, "raman_active": false, "kinetic_energy": "O 75%, Co 18%"}, {"frequency_cm-1": 475, "symmetry": "B3u (∥ a)", "relative_intensity": 12, "raman_active": false, "kinetic_energy": "O 75%, Co 24%", "motion": "stretches Co–O"}, {"frequency_cm-1": 476, "symmetry": "B3g", "relative_intensity": null, "raman_active": true, "kinetic_energy": "O 88%"}, {"frequency_cm-1": 493, "symmetry": "B1u (∥ c)", "relative_intensity": 5, "raman_active": false, "kinetic_energy": "O 88%"}, {"frequency_cm-1": 496, "symmetry": "Au", "relative_intensity": null, "raman_active": false, "kinetic_energy": "O 96%"}, {"frequency_cm-1": 498, "symmetry": "B2g", "relative_intensity": null, "raman_active": true, "kinetic_energy": "O 93%", "motion": "stretches Co–O"}, {"frequency_cm-1": 507, "symmetry": "Ag", "relative_intensity": null, "raman_active": true, "kinetic_energy": "O 92%"}, {"frequency_cm-1": 510, "symmetry": "B3u (∥ a)", "relative_intensity": 68, "raman_active": false, "kinetic_energy": "O 61%, Co 37%", "motion": "stretches Co–O"}, {"frequency_cm-1": 520, "symmetry": "B1u (∥ c)", "relative_intensity": 48, "raman_active": false, "kinetic_energy": "O 70%, Co 29%", "motion": "stretches Co–O"}, {"frequency_cm-1": 557, "symmetry": "B3g", "relative_intensity": null, "raman_active": true, "kinetic_energy": "O 95%", "motion": "stretches Fe–O"}, {"frequency_cm-1": 573, "symmetry": "B2u (∥ b)", "relative_intensity": 100, "raman_active": false, "kinetic_energy": "O 82%", "motion": "stretches Fe–O and Co–O"}, {"frequency_cm-1": 581, "symmetry": "Ag", "relative_intensity": null, "raman_active": true, "kinetic_energy": "O 92%", "motion": "stretches Fe–O and Co–O"}, {"frequency_cm-1": 583, "symmetry": "B1u (∥ c)", "relative_intensity": 81, "raman_active": false, "kinetic_energy": "O 89%", "motion": "stretches Fe–O"}, {"frequency_cm-1": 618, "symmetry": "B3u (∥ a)", "relative_intensity": 91, "raman_active": false, "kinetic_energy": "O 85%", "motion": "stretches Fe–O"}, {"frequency_cm-1": 620, "symmetry": "B2g", "relative_intensity": null, "raman_active": true, "kinetic_energy": "O 87%", "motion": "stretches Fe–O"}, {"frequency_cm-1": 694, "symmetry": "B1u (∥ c)", "relative_intensity": 23, "raman_active": false, "kinetic_energy": "O 96%", "motion": "stretches Fe–O"}, {"frequency_cm-1": 704, "symmetry": "Ag", "relative_intensity": null, "raman_active": true, "kinetic_energy": "O 98%", "motion": "stretches Fe–O"}]}, "structure": {"cell": {"a": 5.782, "b": 5.772, "c": 8.254}, "sites": [["Ni", "4a", 0, 0, 0], ["Co", "4c", 0.25, 0.25, 0.25], ["Fe", "4e", 0, 0.25, 0.6164], ["O", "8h", 0, 0.0245, 0.248], ["O", "8i", 0.2411, 0.25, 0.018]], "relaxed_in": "r²SCAN+U (U = 2.4 eV on Ni, 2.3 eV on Co and 2.5 eV on Fe)", "starting_structure": "a guess, made by putting other elements into another crystal's structure, and relaxing or resizing it with learned potentials"}, "ground_state": {"method": "r²SCAN+U", "program": "dft", "energy_above_hull_meV_per_atom": 12, "magnetic_order": "ferrimagnetic"}, "notes_on_the_results": {"notes": ["The second strongest line, at 618 cm⁻¹, is 91% as strong as the strongest, so a small error could make them change places.", "The Born charges, as means over directions and each element's atoms, are 2.07 for Ni, 2.50 for Co, 3.29 for Fe and −1.96 for O. A line's dipole needn't follow from the mean Born charges, since their principal values run from 1.61 to 2.46 for Ni, from 2.04 to 3.14 for Co and from −2.97 to −1.29 for O."]}, "run_times": {"this_property": ["r²SCAN+U finite-difference Γ-point phonons with their ground state (14 atoms, 5×5×5 k-mesh, spin-polarised): 16 min on 16 vCPUs (Intel Xeon).", "r²SCAN+U single point with Berry-phase polarisation (14 atoms, 5×5×5 k-mesh, spin-polarised): 26 s on 4 vCPUs (AMD EPYC).", "r²SCAN+U single point with Berry-phase polarisation, 21 runs (14 atoms, 5×5×5 k-mesh, spin-polarised): 31 to 51 s each on 16 vCPUs (Intel Xeon), summing to 15 min.", "HSE06 single point (14 atoms, 3×3×3 k-mesh, spin-polarised): 1.9 min on 16 vCPUs (AMD EPYC).", "HSE06 DFPT permittivity and Born charges with their ground state (14 atoms, 3×3×3 k-mesh, further k-points of its own for the field's response, spin-polarised): 5.2 min on 16 vCPUs (Intel Xeon).", "Together these used 10 vCPU-hours."]}}